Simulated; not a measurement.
{"formula": "YCuMgSe3", "space_group": "P2_1/m", "property": "Seebeck coefficient against doping and temperature", "of": {"carriers": "holes"}, "method": {"name": "Boltzmann equation at a constant relaxation time, on r²SCAN's bands with spin–orbit coupling", "program": "The DFT code and BoltzTraP2 26.3.1", "known_error": "In our tests on 18 doped crystals with gaps under 1 eV in r²SCAN, it missed 76 measured coefficients by 24 μV/K in the median, and nine in ten by under 100. Our checks add no k-points between the lines that a note describes, so a value can occasionally be off by several times what they show, above all where many bands cross near an edge, as in a supercell."}, "notes": ["Each mass is that of one parabolic band with as many holes and the same conductivity or Seebeck coefficient. Those are of the holes alone, and count the undoped crystal's own among them.", "While one sign of carrier conducts, the coefficient depends on how the relaxation time changes with energy, and not on its length. The second set of values has scattering in proportion to the density of states, which in doped crystals missed measurements by more, nearly always falling short, and sometimes had the wrong sign.", "The highest power factor is sought among the dopings of 10¹⁷ to 10²¹ per cm³ that give the coefficient the carriers' own sign, and leave the Fermi level within 0.5 eV of the gap.", "Doping only moves the Fermi level in the static crystal's bands, which is crude at 10²¹ per cm³. Phonon drag and polarons are left out, and whether the crystal can be so doped or so heated isn't calculated.", "The remaining notes are on the crystal's structure and ground state.", "r²SCAN puts Cu's and Ag's filled d levels too high, so such a compound's gap is typically 0.6 to 1.1 eV too narrow, and can close."], "caution": "Some of these results are doubtful; see the notes after them.", "values": {"net_doping_per_cm3": [1e+18, 1e+19, 1e+20, 1e+21], "seebeck_coefficient_microvolt_per_K": {"300 K": [577, 379, 187, 22], "600 K": [640, 442, 245, 53], "900 K": [465, 474, 279, 91]}, "seebeck_coefficient_with_scattering_by_density_of_states_microvolt_per_K": {"300 K": [540, 344, 160, 34], "600 K": [623, 426, 232, 43], "900 K": [-11, 446, 262, 59]}, "seebeck_coefficient_by_axis_microvolt_per_K": {"best conducting": {"300 K": [581, 383, 190, 23], "600 K": [643, 445, 247, 47], "900 K": [572, 472, 275, 75]}, "second": {"300 K": [550, 351, 154, -30], "600 K": [600, 402, 204, 130], "900 K": [-161, 453, 282, 219]}, "third": {"300 K": [515, 318, 132, 111], "600 K": [701, 508, 336, 268], "900 K": [-49, 672, 506, 274]}}, "conductivity_over_relaxation_time_1e18_per_ohm_m_s": {"300 K": [0.031, 0.31, 3.0, 20], "600 K": [0.026, 0.26, 2.5, 18], "900 K": [0.028, 0.22, 2.2, 16]}, "conductivity_over_relaxation_time_by_axis_1e18_per_ohm_m_s": {"best conducting": {"300 K": [0.083, 0.83, 8.0, 60], "600 K": [0.072, 0.72, 7.1, 52], "900 K": [0.071, 0.62, 6.0, 45]}, "second": {"300 K": [0.0086, 0.085, 0.76, 1.4], "600 K": [0.0054, 0.054, 0.49, 2.1], "900 K": [0.01, 0.041, 0.38, 3.2]}, "third": {"300 K": [0.00079, 0.0076, 0.057, 0.22], "600 K": [0.00053, 0.0053, 0.05, 0.77], "900 K": [0.0024, 0.0097, 0.099, 1.6]}}, "undoped_seebeck_coefficient_microvolt_per_K": {"600 K": -319, "900 K": -248}, "undoped_seebeck_coefficient_with_scattering_by_density_of_states_microvolt_per_K": {"600 K": -762, "900 K": -517}, "undoped_seebeck_coefficient_by_axis_microvolt_per_K": {"best conducting": {"600 K": 99, "900 K": 39}, "second": {"600 K": -817, "900 K": -594}, "third": {"600 K": -878, "900 K": -574}}, "undoped_conductivity_over_relaxation_time_1e18_per_ohm_m_s": {"600 K": 0.00057, "900 K": 0.021}, "undoped_conductivity_over_relaxation_time_by_axis_1e18_per_ohm_m_s": {"best conducting": {"600 K": 0.00093, "900 K": 0.035}, "second": {"600 K": 0.00063, "900 K": 0.024}, "third": {"600 K": 0.00014, "900 K": 0.0055}}, "undoped_carriers_of_each_sign_per_cm3": {"600 K": 6600000000000000.0, "900 K": 2.8e+17}, "fermi_level_below_the_valence_band_top_eV": {"300 K": [-0.11, -0.05, 0.02, 0.18], "600 K": [-0.28, -0.16, -0.03, 0.18], "900 K": [-0.45, -0.28, -0.09, 0.16]}, "conductivity_mass_in_electron_masses": {"300 K": [0.91, 0.92, 0.95, 1.4], "600 K": [1.1, 1.1, 1.1, 1.5], "900 K": [1.3, 1.3, 1.3, 1.7]}, "seebeck_mass_in_electron_masses": {"300 K": [1.9, 1.9, 1.8, 0.74], "600 K": [1.6, 1.6, 1.5, 0.9], "900 K": [1.4, 1.4, 1.3, 1.1]}, "highest_power_factor_over_relaxation_time_1e10_W_per_m_K2_s": {"300 K": 10, "600 K": 17, "900 K": 21}, "doping_at_that_power_factor_per_cm3": {"300 K": 1e+20, "600 K": 2e+20, "900 K": 3e+20}, "seebeck_coefficient_at_that_power_factor_microvolt_per_K": {"300 K": 166, "600 K": 183, "900 K": 184}, "gap_of_these_bands_eV": 0.97}, "structure": {"cell": {"a": 7.86, "b": 3.864, "c": 8.672, "beta": 102.26}, "sites": [["Y", "2e", 0.185, 0.25, 0.2451], ["Cu", "2e", 0.0768, 0.25, 0.5764], ["Mg", "2e", 0.6618, 0.25, 0.1612], ["Se", "2e", 0.0919, 0.25, 0.8615], ["Se", "2e", 0.5824, 0.25, 0.8463], ["Se", "2e", 0.7506, 0.25, 0.4873]], "relaxed_in": "r²SCAN", "starting_structure": "a calculated one from the Alexandria database"}, "ground_state": {"method": "r²SCAN", "program": "dft", "energy_above_hull_meV_per_atom": 24, "magnetic_order": "none"}, "notes_on_the_results": {"notes": ["The undoped crystal's own electrons and holes change the coefficient by 10 μV/K or more up to 10¹⁸ per cm³ at 900 K, and the second set's often at heavier doping and lower temperature too. Those values hang on the gap, and on giving electrons and holes the same relaxation time. r²SCAN usually makes a gap too narrow.", "The bands have a gap of 0.97 eV, against a gap of 0.98 eV without spin–orbit coupling.", "Within 0.3 eV of their top, the valence bands have maxima at Γ (one valley) and at Γ (one valley, 0.30 eV lower).", "The sums count the calculated bands' states within 1.2 eV of the band edges, with BoltzTraP2's limit on the Fermi function's argument (fd._FD_XMAX) set to 60. For the second set, our script finds the mean squared velocity at each energy in bins of 0.005 meV, on up to eight randomly shifted k-meshes.", "BoltzTraP2 interpolated the bands from 446 k-points that symmetry leaves distinct, and misses further points near the edges by about 1 meV. The crystal's lattice planes lie up to 8.5 Å apart, so each k-point near a band edge was put on a line of 12 across the zone, at right angles to those planes. As a check, the sums were repeated with lines of half as many, and with a Fourier series that is smoother from one line to the next, each time with other random shifts. That changes the given tables of Seebeck coefficients and conductivities by 2% or less, with a coefficient's size taken as at least 86 μV/K and at most 500.", "The undoped values hang on the gap, and the coefficient above all on the assumption that electrons and holes have the same relaxation time. At 600 K they hold only for a perfect crystal, since a real one's defects can outnumber so few carriers. At 300 K so few carriers cross the gap that they aren't given.", "The values without an axis are for grains of all orientations side by side. In so low a symmetry the axes are the conductivity's principal ones, which are found anew at each doping and temperature. It can conduct under 5% as well along the second and along the third as it does at best, so the coefficient there is of little use, and a few carriers of the other sign can set it."]}, "run_times": {"this_property": ["r²SCAN+SOC single point with band energies, 3 runs (12 atoms, 36 k-points): from 19 s (bands at 48 k-points) to 52 s (bands at 145 k-points) on 16 vCPUs, summing to 1.8 min.", "r²SCAN+SOC single point with band energies (12 atoms, 36 k-points, bands at 191 k-points): 1.8 min on 16 vCPUs (Intel Xeon).", "BoltzTraP2, band interpolation and Boltzmann transport, 3 runs (12 atoms, 8 bands): from 10 s to 12 s (both of those: 446 irreducible k-points) on 4 vCPUs (Intel Xeon), summing to 32 s.", "BoltzTraP2, band interpolation and search for valleys (12 atoms, 8 bands, 261 irreducible k-points): 2 s on 4 vCPUs (Intel Xeon).", "Together these used 60 vCPU-minutes."]}}